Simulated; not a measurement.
{"formula": "Hf2NbCo2", "space_group": "Immm", "property": "optical response and colour of a metal", "method": {"name": "r²SCAN", "program": "dft", "known_error": "In our tests on 21 metals, its reflectance near 633 nm missed the measured one by 4 percentage points in the median, but by 19 to 28 in copper, TiN and AuAl₂, and in an earlier test by 38 in VN."}, "notes": ["The spectrum is that of independent particles, without local fields or spin–orbit coupling. The free electrons' damping isn't calculated, but taken as 0.1 eV. The transitions between bands are smeared by 0.1 eV, and their lifetimes, which would smooth peaks and dips, are left out.", "A reflectance is a flat surface's at normal incidence, and the colour is that of its mirror reflection in daylight. They and ε are means over polarisations. The film is free-standing and has that mean ε, and the sunlight is AM1.5G. The sphere is far smaller than the wavelength, and a value for a range is a mean over photon energy.", "The lowest plasmon is taken as the first energy at which ε₁ rises through zero with an ε₂ under 2, or under 5 if that zero is sharp. The strongest peak of energy loss can lie far higher. Over 8 eV ε₁ often grazes zero, so the plasmon can be many eV wide, and another zero could have counted. Its energy hasn't been tested against measurement.", "The remaining notes are on the crystal's structure and ground state.", "r²SCAN puts the magnetic metals Cr, Fe and Co too low in energy beside many of their compounds, so one that has been made can seem unstable, most of all where that element is among its competing phases."], "values": {"unscreened_plasma_energy_of_free_electrons_eV": 3.92, "least_unscreened_plasma_energy_over_polarisations_eV": 3.46, "polarisation_of_plasmon_and_onset": "along a", "lowest_plasmon_eV": 18.07, "interband_onset_eV": null, "reflectance_percent": {"450 nm": 57, "550 nm": 62, "633 nm": 62, "650 nm": 62}, "permittivity_at_633_nm": {"ε1": -3.4, "ε2": 29}, "interband_ε2": {"0.5 eV": 69, "0.75 eV": 52, "1 eV": 48, "1.25 eV": 42, "1.5 eV": 36, "2 eV": 28, "3 eV": 17, "5 eV": 8.9}, "plasmonic_quality_−ε1/ε2_at_633_nm": 0.12, "colour_CIELAB": {"L*": 83, "a*": -2, "b*": 4, "C*": 5}, "sunlight_absorbed_by_an_opaque_piece_percent": 37, "daylight_through_a_10_nm_film_percent": 16, "width_of_hyperbolic_range_eV": 0.0, "absorption_of_a_small_sphere_in_water_um2_per_um3": {"400 to 700 nm": 12, "700 to 1350 nm": 3.6}, "mean_interband_ε2_from_800_to_2500_nm": 47}, "structure": {"cell": {"a": 3.813, "b": 5.295, "c": 8.139}, "sites": [["Hf", "4i", 0, 0, 0.2991], ["Nb", "2b", 0, 0.5, 0.5], ["Co", "4g", 0, 0.2709, 0]], "relaxed_in": "r²SCAN", "starting_structure": "a calculated one from the Alexandria database"}, "ground_state": {"method": "r²SCAN", "program": "dft", "energy_above_hull_meV_per_atom": 165, "magnetic_order": "none"}, "notes_on_the_results": {"notes": ["The free electrons' plasma energy is 3.92 eV (4.4 along a, 3.8 along b and 3.5 along c). The plasmon is given for light polarised along a, where the crystal conducts best. That polarisation's ε₁ first rises through zero at 0.68 eV, but with an ε₂ of 55 that is too damped to count as a plasmon. The lowest zero that is sharp, or has little loss, is the plasmon at 18.07 eV.", "For light polarised along a, the ε₂ of the transitions between bands is already over 1 at 0.3 eV, the lowest energy that is looked at, so no onset is given. A clear window, in which it stays under 1 just above the plasmon, is looked for only where the plasmon lies under 5 eV.", "The absorption of a small sphere of it in water has no strong, clear peak between 0.5 and 5 eV, but rises to 60 μm² per μm³ by 5 eV. The sphere's plasmon needs ε₁ near −3.5 and a small ε₂.", "From 0.68 eV to 1.71 eV, ε₁ is negative for one polarisation and positive for another, and that is the widest of several such stretches. But to count as hyperbolic it has to be larger in size than ε₂ in both, and no such range is 0.05 eV wide. Within that stretch it comes nearest at 0.96 eV, where ε is 3.1 + 56i along a, 6.4 + 46i along b and −5.5 + 51i along c."]}, "run_times": {"this_property": ["r²SCAN single point with independent-particle optics (5 atoms, 768 k-points, 384-point k-mesh for the optics, 102 bands, k·p interpolation between the k-points): 1.7 min on 4 vCPUs (Intel Xeon)."]}}